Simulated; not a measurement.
{"formula": "Au2InBi2", "space_group": "P6_3/mmc", "property": "Bader charges", "method": {"name": "r²SCAN+rVV10, with Bader's analysis of the density", "program": "our DFT code", "known_error": "In our tests on over 100 crystals, our DFT code's and VASP's mean charges of an element differed by 0.01 e in the median, and by about 0.3 e at most, in perchlorates, where our DFT code's match a calculation with all the electrons."}, "notes": ["A Bader charge is not an oxidation state: in a salt it's usually smaller, and in an alloy it also counts how the atoms share the space.", "Our own script averages the atoms' charges, and gives any maximum of the density on a bond between two like atoms of a non-metal or metalloid to those atoms.", "Electrons between the atoms, as in an electride, count as an atom's unless the density has a maximum there.", "The values leave out spin–orbit coupling."], "values": {"mean_charges_e": {"Au": -0.7, "In": 0.6, "Bi": 0.4}, "mean_basin_volumes_Å3": {"Au": 24.7, "In": 22.5, "Bi": 28.5}}, "structure": {"cell": {"a": 4.713, "c": 13.415}, "sites": [["Au", "4f", "1/3", "2/3", 0.1486], ["In", "2b", 0, 0, 0.25], ["Bi", "4f", "1/3", "2/3", 0.577]], "relaxed_in": "r²SCAN+rVV10", "starting_structure": "a calculated one, made by putting other elements into a structure from the Materials Project or the Crystallography Open Database and relaxing it with the learned potential PET-OMat"}, "ground_state": {"method": "r²SCAN+rVV10", "program": "our DFT code", "energy_above_hull_meV_per_atom": 92, "magnetic_order": "none"}, "notes_on_the_results": {"notes": ["The remaining notes are on the crystal's structure and ground state.", "Spin–orbit coupling takes the ground state's density of states at the Fermi level from 0.37 to 0.44 per eV per atom."]}, "run_times": {"this_property": ["Our DFT code, r²SCAN+rVV10 single point with Bader charges (10 atoms, 484 k-points): 34 s on 4 vCPUs (AMD EPYC)."]}}